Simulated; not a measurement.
{"formula": "LaMnC", "space_group": "P4/nmm", "property": "magnetic ordering temperature, exchange couplings and magnons", "method": {"name": "r²SCAN linear response, with a classical Monte Carlo", "program": "The DFT code and UppASD 6.0.2"}, "notes": ["The spins are turned slightly, with all the electrons free to relax, and the energy is mapped on E = −Σ J e·e over pairs of unit vectors, so a positive J favours parallel spins.", "The response is on a k-mesh of 1,000 points, with 72 empty bands and a smearing of 0.1 eV.", "The model leaves out anisotropy, which can hold a collinear order against a small gain.", "The Curie–Weiss temperature is much rougher than an ordering temperature, and can have the wrong sign where couplings compete.", "A coupling's neighbours are the number of such pairs that an atom of its first site has, on average.", "The remaining notes are on the crystal's structure and ground state.", "r²SCAN+rVV10 can give a metal moments that are too large, or that the real one lacks, and can choose the wrong order."], "caution": "Some of these results are doubtful; see the notes after them.", "structure": {"origin_choice": 2, "cell": {"a": 3.416, "c": 8.945}, "sites": [["La", "2c", 0.25, 0.25, 0.2899], ["Mn", "2a", 0.75, 0.25, 0], ["C", "2c", 0.25, 0.25, 0.8754]], "relaxed_in": "r²SCAN+rVV10", "starting_structure": "a calculated one from the Alexandria database"}, "values": {"curie_temperature_K": null, "mean_field_temperature_K": null, "curie_weiss_temperature_K": 750, "model_keeps_the_order": false, "magnon_bandwidth_meV": null, "mean_spins_with_what_they_induce_μB": {"Mn": 1.72}, "chief_couplings": [{"pair": "Mn–Mn", "distance_Å": 2.42, "neighbours": 4, "J_meV": -3.2}, {"pair": "Mn–Mn", "distance_Å": 3.42, "neighbours": 4, "J_meV": 46.7}, {"pair": "Mn–Mn", "distance_Å": 4.83, "neighbours": 4, "J_meV": 1.4}, {"pair": "Mn–Mn", "distance_Å": 5.4, "neighbours": 8, "J_meV": 1.3}, {"pair": "Mn–Mn", "distance_Å": 9.27, "neighbours": 8, "J_meV": 0.6}]}, "ground_state": {"method": "r²SCAN+rVV10", "program": "dft", "energy_above_hull_meV_per_atom": 50, "magnetic_order": "ferromagnetic", "kind_of_order_is_decided_in_this_method": false}, "notes_on_the_results": {"notes": ["In this calculation it is a metal. The moment on C (0.15 μB) counts as induced, and not as a spin.", "All of one atom's couplings add up to: Mn +194 meV. The model fades them out between 7 and 14 Å, and each sum is of the faded ones, though the chief couplings are given whole.", "Cooled in UppASD, the model ends in another collinear order, 4.3 meV per spin below this order. That gain is 4.2% of the cooled state's energy. In that state the Mn–Mn pairs at 2.42 Å that are parallel in this order have a mean cosine of −1.00, and the Mn–Mn pairs at 5.40 Å that are parallel in this order have a mean cosine of −1.00.", "In a classical Monte Carlo (UppASD) the cooled state orders at 480 K, against 783 K in mean field. Since that state isn't the collinear order that was calculated, neither of its temperatures is given as a value. Couplings from small turns may not hold so far from the calculated order, so they suggest only that turning some spins would lower it.", "The remaining notes are on the crystal's structure and ground state.", "The magnetic order is undecided, since the lowest states are too close to rank with confidence."]}, "run_times": {"this_property": ["r²SCAN single point (6 atoms, 128 k-points, spin-polarised, light settings): 8 s on 4 vCPUs (Intel Xeon).", "r²SCAN single point with exchange couplings (6 atoms, 1,000 k-points, spin-polarised): 12 min on 16 vCPUs (Intel Xeon).", "UppASD, classical Heisenberg Monte Carlo temperature scan with the model's ground state (2 spins and 222 couplings per cell, supercells of some thousands of spins): 34 s on 16 vCPUs (Intel Xeon).", "Together these used 3.4 vCPU-hours."]}}